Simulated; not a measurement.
{"formula": "KPdAsS4", "space_group": "I4/mcm", "property": "spin–orbit splittings at the band edges", "method": {"name": "r²SCAN with spin–orbit coupling", "program": "dft", "known_error": "In our tests on 11 semiconductors with no atom heavier than tellurium, r²SCAN's split-off energies were typically 5% under the measured ones (in Carrier and Wei, arXiv:cond-mat/0403409), while its gaps are usually too narrow, and its spin splittings have had only one test against measurement (Sakano et al., arXiv:1205.3005)."}, "notes": ["The bands, and so the gap, were made self-consistent with spin–orbit coupling, with no atom moved.", "The crystal has an inversion, which with time reversal keeps every level twofold, so no band's spins are split.", "Coordinates of k are in the reciprocal axes of the conventional cell.", "The remaining notes are on the crystal's structure and ground state.", "The gap in r²SCAN+rVV10 is typically 20 to 30% too narrow, by our tests."], "structure": {"cell": {"a": 7.71, "c": 12.617}, "sites": [["K", "4a", 0, 0, 0.25], ["Pd", "4d", 0, 0.5, 0], ["As", "4b", 0, 0.5, 0.25], ["S", "16l", 0.1485, 0.6485, 0.134]], "relaxed_in": "r²SCAN+rVV10", "starting_structure": "a calculated one, made by putting other elements into a structure from the Materials Project or the Crystallography Open Database and relaxing it with the learned potential PET-OMat"}, "values": {"r²SCAN_gap_without_the_coupling_eV": 1.53, "r²SCAN_gap_with_the_coupling_eV": 1.52, "valence_top_at": "zone-boundary point k = (0, 0, 1)", "conduction_bottom_at": "zone-boundary point k = (0.5, 0.5, 0)", "valence_spin_splitting_meV": 0, "valence_spin_splitting_coefficient_α_eV_Å": 0, "conduction_spin_splitting_meV": 0, "conduction_spin_splitting_coefficient_α_eV_Å": 0}, "ground_state": {"method": "r²SCAN+rVV10", "program": "dft", "energy_above_hull_meV_per_atom": 29, "magnetic_order": "none"}, "notes_on_the_results": {"notes": ["Without the coupling, neither edge is a threefold level that lies clear of the other bands, so no split-off energy is given."]}, "run_times": {"this_property": ["r²SCAN single point, 2 runs (14 atoms): 4 s (3×3×3 k-mesh) and 19 s (5×5×5 k-mesh) on 4 vCPUs.", "r²SCAN single point with band energies, 2 runs (14 atoms, 3×3×3 k-mesh): 11 s (bands at 30 k-points) and 16 s (bands at 7 k-points) on 4 vCPUs.", "r²SCAN+SOC single point with band energies (14 atoms, 3×3×3 k-mesh, with a search for the band edges over many further k-points): 17 s on 16 vCPUs (Intel Xeon).", "Together these used 7.9 vCPU-minutes."]}}